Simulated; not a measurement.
{"formula": "Rb2LiTiF6", "space_group": "Immm", "property": "refractive index and optical absorption", "method": {"name": "r²SCAN+U by independent particles, moved to HSE06's gap, without excitons, local fields, phonons or spin–orbit coupling", "program": "dft", "known_error": "We have no test on magnets, and in our tests on 54 other crystals with direct gaps over 1.2 eV, it missed the refractive index measured below the gap by 3% on average."}, "notes": ["In a magnet one shift for all transitions is crude, and those within an ion's own shell, which colour many such crystals, are missing.", "The onsets share the error of HSE06's gap. In our tests on 44 magnetic insulators of 3d metals, HSE06 missed the measured gap, mostly an edge of absorption, by 0.7 eV on average, and was usually too wide.", "Coordinates of k are in the reciprocal axes of the conventional cell.", "The remaining notes are on the crystal's structure and ground state.", "In our tests on five chlorides and bromides, the gap in r²SCAN with a U was up to 1.5 eV too narrow. We have tested no fluoride, whose gap may be several eV too narrow.", "r²SCAN+U can choose the wrong magnetic order, or give one to a crystal that really has none.", "A U can give moments to a compound with one d electron that really has none, as it does the metal SrVO₃, and VO₂, whose ions really pair.", "With a U, an order of the d orbitals can distort a crystal far more than it really does."], "caution": "Some of these results are doubtful; see the notes after them.", "values": {"refractive_index_at_long_wavelengths": 1.51, "electronic_permittivity": 2.27, "refractive_index_at_589_nm": 1.51, "refractive_index_at_589_nm_by_polarisation": {"along a": 1.52, "along b": 1.52, "along c": 1.51}, "abbe_number": 80, "onset_of_direct_absorption_at_1_per_μm_eV": 3.38, "onset_above_band_gap_eV": 0.16, "onset_of_direct_absorption_at_10_per_μm_eV": 7.94, "direct_absorption_at_589_nm_per_μm": 0, "efficiency_of_an_ideal_solar_cell_0.5_μm_thick_by_direct_absorption_percent": 0.3}, "structure": {"cell": {"a": 5.781, "b": 5.873, "c": 8.274}, "sites": [["Rb", "4i", 0, 0, 0.2517], ["Li", "2b", 0, 0.5, 0.5], ["Ti", "2d", 0.5, 0, 0.5], ["F", "4j", 0.5, 0, 0.2559], ["F", "8n", 0.237, 0.2573, 0]], "relaxed_in": "r²SCAN+U (U = 1.4 eV on Ti)", "starting_structure": "a calculated one from the Materials Project"}, "ground_state": {"method": "r²SCAN+U", "program": "dft", "energy_above_hull_meV_per_atom": 0, "magnetic_order": "ferromagnetic", "kind_of_order_is_decided_in_this_method": false}, "notes_on_the_results": {"notes": ["Every transition is moved up by 1.29 eV, which makes the least direct gap 3.24 eV, as in HSE06. The band gap in HSE06 is 3.22 eV, and without phonons nothing is absorbed between the two.", "The transition across r²SCAN+U's least direct gap, at the zone-boundary point k = (0, 0, 1), is forbidden or nearly so: its Kane energy 2|p|²/m is under 0.01 eV. No transition at that point up to 3.0 eV higher has a mean Kane energy of 1 eV.", "Some polarisation reaches 1 per μm at 3.36 eV, but from 3.42 to 7.77 eV none does, and only at 7.83 eV do they all. By axis, it is first reached at 7.78 eV along a, 7.83 eV along b and 3.36 eV along c. In between, the strongest absorption falls back to 0.00 per μm, at 3.59 eV.", "Up to 10 eV, the mean ε₂, smoothed by 0.1 eV, has peaks of 1.1 at 8.5 eV and 1.1 at 9.0 eV.", "A weaker band lies below the main absorption, and the onset at 1 per μm may be either's.", "The remaining notes are on the crystal's structure and ground state.", "The crystal's structure is within 0.1 Å of space group Fm-3m.", "The crystal's relaxation began in space group Fm-3m with 10 atoms in the primitive cell, and didn't keep that symmetry.", "The magnetic order is undecided, since the lowest states are too close to rank with confidence.", "The gap depends on the order: in r²SCAN+U and on the same k-points, another state, with opposed spins and no net moment, has a gap that is 0.07 eV wider."]}, "run_times": {"this_property": ["HSE06 single point with band energies (10 atoms, 48 k-points, bands at 3 k-points, spin-polarised): 17 s on 16 vCPUs (Intel Xeon).", "r²SCAN+U single point with independent-particle optics (10 atoms, 300 k-points, 150-point k-mesh for the optics, 74 bands, k·p interpolation between the k-points, spin-polarised): 51 s on 4 vCPUs (Intel Xeon).", "r²SCAN+U single point with independent-particle optics (10 atoms, 300 k-points, 1 k-point for the optics, 20 empty bands, spin-polarised): 34 s on 4 vCPUs (Intel Xeon).", "Together these used 10 vCPU-minutes."]}}